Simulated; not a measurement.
{"formula": "EuYbH2I2", "space_group": "P4mm", "property": "magnetic ground state among collinear orders", "method": {"name": "r²SCAN+rVV10", "program": "dft", "known_error": "On compounds whose moments are Eu's in our tests, it told rightly whether a magnet has a net moment or is an antiferromagnet in 40 of 65, gave a net moment to 25 of the 51 antiferromagnets, and gave moments to all 6 that have no magnetic order. Its competing phases and elements may have used any of our builds. Put on one zero, their energies agreed within 0.13 meV per atom in nine of ten, but about one magnetic run in fifty ended in another state."}, "notes": ["The moments are spins alone, and a site's is that within a sphere whose radius is about 0.4 of its atom's shortest bond.", "The values with spin–orbit coupling rest on a further run, with no atom moved and the spins started along c. All the others leave it out.", "r²SCAN can make the volume of a compound of divalent Eu 5% too small. r²SCAN binds trivalent Yb too weakly, by about 0.6 eV for each Yb atom beyond its usual error, and divalent YbCl₂ by 0.4, in our tests against measurement.", "r²SCAN puts europium's and ytterbium's filled 4f states too high, so the real gap may be much wider than r²SCAN's.", "With spin–orbit coupling a gap in r²SCAN+rVV10 is usually too narrow, so it needn't be nearer the real one than the gap without."], "caution": "Some of these results are doubtful; see the notes after them.", "values": {"magnetic_order": "ferromagnetic", "kind_of_order_is_decided_in_this_method": false, "net_moment_μB_per_formula_unit": 7.0, "magnetisation_T": 0.57, "site_moments_μB": {"Eu": 6.68}, "with_spin_orbit": {"sizes_of_spin_moments_μB": {"Eu": 6.65}, "net_spin_moment_μB_per_formula_unit": 6.97}, "without_it_on_the_same_k_points": {"sizes_of_spin_moments_μB": {"Eu": 6.68}, "net_spin_moment_μB_per_formula_unit": 7.0}, "list_of_orders": [{"order": "parallel spins", "energy_meV_per_magnetic_atom": 0}, {"order": "spins opposed in none of the Eu–Eu pairs at 4.05 Å and all at 8.68 Å", "energy_meV_per_magnetic_atom": 0.3}, {"order": "spins opposed in half of the Eu–Eu pairs at 4.05 Å and none at 8.68 Å", "energy_meV_per_magnetic_atom": 2.2}, {"order": "spins opposed in half of the Eu–Eu pairs at 4.05 Å and all at 8.68 Å", "energy_meV_per_magnetic_atom": 2.2}, {"order": "spins opposed in all of the Eu–Eu pairs at 4.05 Å and none at 8.68 Å", "energy_meV_per_magnetic_atom": 3.1}]}, "structure": {"cell": {"a": 4.051, "c": 8.679}, "sites": [["Eu", "1a", 0, 0, 0], ["Yb", "1b", 0.5, 0.5, 0.2841], ["H", "2c", 0.5, 0, 0.1496], ["I", "1a", 0, 0, 0.4588], ["I", "1b", 0.5, 0.5, 0.8149]], "relaxed_in": "r²SCAN+rVV10", "starting_structure": "a calculated one from the Open Quantum Materials Database"}, "ground_state": {"method": "r²SCAN+rVV10", "program": "dft", "energy_above_hull_meV_per_atom": 12}, "notes_on_the_results": {"notes": ["By their coarse meshes of k-points, the list's energies can be several meV off.", "The magnetic order is undecided, since the lowest states are too close to rank with confidence. One of them has opposed spins and no net moment, and the values are for another.", "This is the lowest state found from seven collinear starts. The list's distances and energies, per Eu, are from rougher runs with fewer k-points, on the structure relaxed from parallel spins. With the full k-points, and relaxed only where that promised a gain, the best other state lies 0.3 meV per Eu higher. The gap depends on the order: in r²SCAN+rVV10 and on the same k-points, another state, with opposed spins and no net moment, has a gap that is 0.07 eV wider. The list leaves out further states, from +3.2 up."]}}